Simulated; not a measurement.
{"formula": "BaCO3", "space_group": "C2/m", "property": "electric field gradients and quadrupole couplings", "method": {"name": "r²SCAN", "program": "dft", "known_error": "In our tests on 74 crystals, 83 quadrupole couplings of various elements lay typically 10% from the measured ones, and within 25% four times in five, though small ones can be far off."}, "notes": ["The gradients are for atoms at rest. Vzz is the tensor's principal value of largest size. A coupling is the size of eQVzz/h, for the isotope's tabulated quadrupole moment Q (Stone, IAEA, INDC(NDS)-0833, 2021). A site's number counts its element's sites in the structure's order.", "The remaining notes are on the crystal's structure and ground state.", "The gap in r²SCAN is typically 20 to 30% too narrow, by our tests."], "caution": "Some of these results are doubtful; see the notes after them.", "values": {"sites": {"Ba1": {"Vzz_1e21_V_per_m2": -10.5, "asymmetry": 0.74, "isotope": "137Ba", "quadrupole_coupling_size_MHz": 59.8, "highest_NQR_line_MHz": 32.6}, "Ba2": {"Vzz_1e21_V_per_m2": -9.98, "asymmetry": 0.31, "isotope": "137Ba", "quadrupole_coupling_size_MHz": 56.9, "highest_NQR_line_MHz": 28.9}, "C": {"Vzz_1e21_V_per_m2": 3.05, "asymmetry": 0.08}, "O1": {"Vzz_1e21_V_per_m2": 11.5, "asymmetry": 0.96, "Vzz_axis": "towards a neighbouring C", "isotope": "17O", "quadrupole_coupling_size_MHz": 7.13, "highest_NQR_line_MHz": 1.9}, "O2": {"Vzz_1e21_V_per_m2": 11.6, "asymmetry": 0.99, "isotope": "17O", "quadrupole_coupling_size_MHz": 7.17, "highest_NQR_line_MHz": 1.9}}}, "structure": {"cell": {"a": 7.396, "b": 5.282, "c": 8.914, "beta": 115.69}, "sites": [["Ba", "2a", 0, 0, 0], ["Ba", "2d", 0, 0.5, 0.5], ["C", "4i", 0.1892, 0, 0.7329], ["O", "4i", 0.2107, 0, 0.5983], ["O", "8j", 0.1755, 0.2113, 0.8007]], "relaxed_in": "r²SCAN", "starting_structure": "a calculated one from the Materials Project"}, "ground_state": {"method": "r²SCAN", "program": "dft", "energy_above_hull_meV_per_atom": 34, "magnetic_order": "none"}, "notes_on_the_results": {"notes": ["By Löwdin's projections, O1's p orbital along the axis of Vzz holds 1.43 electrons, and the two across it 1.71 each on average; O2's p orbital along the axis of Vzz holds 1.43 electrons, and the two across it 1.72 each on average. These counts move charge from anions to cations, so they compare only between sites with like neighbours, and to about 0.03 electron. In our tests such counts followed large changes of a gradient, but not always those of about 10%.", "Where the asymmetry is near 1, Vzz's sign and axis say little.", "The remaining notes are on the crystal's structure and ground state.", "The crystal lies 34 meV per atom above another structure of this formula, a measured one (COD 9013804) in space group Pnma."]}, "run_times": {"this_property": ["r²SCAN single point with electric field gradients (10 atoms, 300 k-points): 9 s on 4 vCPUs (AMD EPYC).", "r²SCAN single point (10 atoms, 300 k-points): 40 s on 4 vCPUs (Intel Xeon).", "Together these used 3.3 vCPU-minutes."]}}